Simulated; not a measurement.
{"formula": "AlWO4", "space_group": "C2/m", "property": "relaxed structure and formation energy", "method": {"name": "r²SCAN", "program": "dft", "known_error": "On oxides and halides in our tests, it missed measured formation enthalpies by 0.07 eV per atom and volumes by 1% on average."}, "notes": ["A learned potential took the relaxation's first steps, and DFT finished it. No distortion of lower symmetry was looked for, except any that an order of spins or orbitals brings, so the crystal may be unstable against one.", "The values with spin–orbit coupling rest on a further run, with no atom moved. All the others leave it out.", "The hull is built from a list of measured and predicted phases of these elements, in the same method. Most of those were relaxed by a learned potential and then loosely by DFT, which in a few left the potential's cell as it was.", "In our tests the cohesive energies of 22 transition metals missed by 0.4 eV per atom on average, and a compound carries its elements' errors in proportion.", "A label such as O1 counts that element's sites, in the structure's order.", "The formation energy is relative to fcc Al, bcc W and O₂ molecules.", "The gap in r²SCAN is typically 20 to 30% too narrow, by our tests."], "structure": {"cell": {"a": 9.112, "b": 5.72, "c": 4.56, "beta": 92.32}, "sites": [["Al", "4i", 0.2395, 0, 0.511], ["W", "4g", 0, 0.2721, 0], ["O", "4i", 0.0978, 0, 0.8001], ["O", "4i", 0.3851, 0, 0.2226], ["O", "8j", 0.1503, 0.2539, 0.3021]], "relaxed_in": "r²SCAN", "before_relaxation": {"source": "a measured one from the Crystallography Open Database", "space_group": "C2/m", "cell": {"a": 9.069, "b": 5.705, "c": 4.541, "beta": 92.29}, "sites": [["Al", "4i", 0.241, 0, 0.5142], ["W", "4g", 0, 0.2716, 0], ["O", "4i", 0.0977, 0, 0.8025], ["O", "4i", 0.3859, 0, 0.2209], ["O", "8j", 0.1504, 0.2551, 0.3012]]}}, "values": {"formation_energy_eV_per_atom": -2.706, "energy_above_hull_meV_per_atom": 0, "cohesive_energy_eV_per_atom": 6.53, "band_gap_eV": 1.41, "gap_is_direct": false, "least_direct_gap_eV": 1.45, "density_g_per_cm3": 7.69, "volume_Å3_per_atom": 9.89, "magnetic_order": "none", "formation_energy_with_spin_orbit_eV_per_atom": -2.697, "band_gap_with_spin_orbit_eV": 1.39, "least_direct_gap_with_spin_orbit_eV": 1.43, "dimensions_of_bonding": 3, "is_polar": false, "nearest_neighbours_Å": {"Al–O": 1.88, "W–O": 1.91}, "neighbours": {"Al": "6 O (1 at 1.88, 2 at 1.90 and 3 at 1.91 Å) [AlO₆ octahedron, angles 82 to 100°]", "W": "6 O (2 at 1.91, 2 at 1.98 and 2 at 2.03 Å) and 1 W at 2.61 Å [WO₆ octahedron, angles 80 to 98°]", "O1": "1 Al at 1.88 Å and 2 W at 2.03 Å", "O2": "1 Al at 1.91 Å and 2 W at 1.98 Å", "O3": "2 Al at 1.90 and 1.91 Å and 1 W at 1.91 Å"}, "shortest_distances_of_other_pairs_Å": {"Al–Al": 2.87, "Al–W": 3.45}, "lowest_mixture_of_other_formulas": [{"formula": "W18O49", "space_group": "P2/m", "share_of_atoms": 0.429, "formation_energy_eV_per_atom": -2.3, "structure_is_from": "the Materials Project"}, {"formula": "Al2O3", "space_group": "R-3c", "share_of_atoms": 0.417, "formation_energy_eV_per_atom": -3.308, "structure_is_from": "the Materials Project"}, {"formula": "WO2", "space_group": "Pnma", "share_of_atoms": 0.154, "formation_energy_eV_per_atom": -2.102, "structure_is_from": "the Materials Project"}], "energy_above_that_mixture_meV_per_atom": -16}, "measured": ["Measured at an unlisted temperature: a = 9.069 Å, b = 5.705 Å, c = 4.541 Å and β = 92.29° (Doumerc et al., Journal of Solid State Chemistry 14, 144, 1975; COD 1544388). The relaxed volume is 1.2% larger. In the measured cell, the relaxed fractional coordinates put every atom within 0.02 Å of its measured place.", "Measured: density 7.69 g/cm³ (single crystal).", "Measured: volume 9.78 Å³/atom (diffraction)."], "notes_on_the_results": {"notes": ["Another structure of this formula, one from the Materials Project in space group Cmmm, lies 47 meV per atom above the crystal.", "The relaxed crystal is itself among the listed phases, one from the Materials Project, and the Materials Project or the COD lists a sample in its space group.", "No moments survive from a start with parallel spins.", "The band gap is indirect, from a point near k = (0.72, 0.19, −0.26) to a point near k = (0, 0.27, 0.5). The least direct gap lies at a point near k = (0, 0.17, 0.5). Here k is in the reciprocal axes of the conventional cell."]}, "run_times": {"relaxation_and_ground_state": ["r²SCAN single point, 3 runs (12 atoms): from 3 s (50 k-points) to 9 s (80 k-points, spin-polarised) on 4 vCPUs (AMD EPYC), summing to 20 s.", "r²SCAN relaxation (12 atoms, 80 k-points, 6 steps): 13 s on 4 vCPUs (AMD EPYC).", "r²SCAN single point with band energies, 3 runs (12 atoms, 80 k-points): from 5 s (bands at 34 k-points) to 7 s (bands at 119 k-points) on 4 vCPUs (AMD EPYC), summing to 17 s.", "r²SCAN+SOC single point with band energies (12 atoms, 50 k-points, bands at 13 k-points): 6 s on 16 vCPUs (AMD EPYC).", "Together these used 4.9 vCPU-minutes."]}}